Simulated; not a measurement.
{"formula": "Ag2Al5", "space_group": "R-3m", "property": "relaxed structure and formation energy", "method": {"name": "r²SCAN", "program": "dft", "known_error": "On alloys and other crystals with few anions or none in our tests, it missed measured formation enthalpies by 0.05 eV per atom and volumes by 1.5% on average. Its competing phases and elements may have used any of our builds. Put on one zero, their energies agreed within 0.13 meV per atom in nine of ten, but about one magnetic run in fifty ended in another state."}, "notes": ["A learned potential took the relaxation's first steps, and DFT finished it. No distortion of lower symmetry was looked for, except any that an order of spins or orbitals brings, so the crystal may be unstable against one.", "The hull is built from a list of measured and predicted phases of these elements, in the same method. Most of those were relaxed by a learned potential and then loosely by DFT, which in a few left the potential's cell as it was.", "In our tests the cohesive energies of 22 transition metals missed by 0.4 eV per atom on average, and a compound carries its elements' errors in proportion.", "The states at the Fermi level are averaged over about 0.1 eV.", "A label such as Al1 counts that element's sites, in the structure's order.", "The formation energy is relative to fcc Ag and fcc Al.", "Our list of phases has no other structure of this formula, so none was compared."], "structure": {"cell": {"a": 2.901, "c": 46.973}, "sites": [["Ag", "6c", 0, 0, 0.4286], ["Al", "3a", 0, 0, 0], ["Al", "6c", 0, 0, 0.1428], ["Al", "6c", 0, 0, 0.2858]], "relaxed_in": "r²SCAN", "before_relaxation": {"source": "a calculated one from the Alexandria database", "space_group": "R-3m", "cell": {"a": 2.93, "c": 47.621}, "sites": [["Ag", "6c", 0, 0, 0.4292], ["Al", "3a", 0, 0, 0], ["Al", "6c", 0, 0, 0.143], ["Al", "6c", 0, 0, 0.2849]]}}, "values": {"formation_energy_eV_per_atom": -0.012, "energy_above_hull_meV_per_atom": 13, "cohesive_energy_eV_per_atom": 3.4, "band_gap_eV": 0.0, "states_at_fermi_level_per_eV_per_atom": 0.35, "unenhanced_sommerfeld_coefficient_mJ_per_K2_per_mol_of_atoms": 0.82, "density_g_per_cm3": 5.1, "volume_Å3_per_atom": 16.31, "magnetic_order": "none", "dimensions_of_bonding": 3, "is_polar": false, "nearest_neighbours_Å": {"Ag–Al": 2.79, "Al–Al": 2.79}, "neighbours": {"Ag": "6 Al (3 at 2.79 and 3 at 2.80 Å) and 6 Ag at 2.90 Å [cuboctahedron]", "Al1": "12 Al (6 at 2.79 and 6 at 2.90 Å) [cuboctahedron]", "Al2": "3 Ag at 2.79 Å and 9 Al (3 at 2.80 and 6 at 2.90 Å) [cuboctahedron]", "Al3": "9 Al (3 at 2.79 and 6 at 2.90 Å) and 3 Ag at 2.80 Å [cuboctahedron]"}, "lowest_mixture_of_other_formulas": [{"formula": "AgAl", "space_group": "Pmmn", "share_of_atoms": 0.571, "formation_energy_eV_per_atom": -0.043, "structure_is_from": "Alexandria"}, {"formula": "Al", "share_of_atoms": 0.429}], "energy_above_that_mixture_meV_per_atom": 13}, "notes_on_the_results": {"notes": ["The relaxed crystal is itself among the listed phases, one from Alexandria.", "No moments survive from a start with parallel spins."]}, "run_times": {"relaxation_and_ground_state": ["The learned potential PET-MAD, first guess at the structure, which DFT may not use (7 atoms): 12 s on 4 vCPUs (Intel Xeon).", "r²SCAN single point, 4 runs (7 atoms): from 5 s (100 k-points, spin-polarised) to 23 s (968 k-points) on 4 vCPUs, summing to 39 s.", "r²SCAN relaxation (7 atoms, 338 k-points, 10 steps): 8 s on 16 vCPUs (AMD EPYC).", "r²SCAN relaxation (7 atoms, 968 k-points, 7 steps): 31 s on 4 vCPUs (Intel Xeon Platinum 8488C).", "r²SCAN single point with band energies (7 atoms, 392 k-points, bands at 228 k-points): 13 s on 4 vCPUs (Intel Xeon 6975P-C).", "Together these used 8.5 vCPU-minutes."]}}